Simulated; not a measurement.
{"formula": "C4H2N3S2", "space_group": "P-1", "property": "relaxed structure and formation energy", "method": {"name": "r²SCAN+rVV10", "program": "dft", "known_error": "On molecular and organic crystals with hydrogen in our tests, none with a Hubbard U, it put 14 formation energies 0.1 eV per atom below their measured enthalpies, and made volumes 5% too small, on average. Its competing phases and elements may have used any of our builds. Put on one zero, their energies agreed within 0.13 meV per atom in nine of ten, but about one magnetic run in fifty ended in another state."}, "notes": ["The hull is built from a list of measured and predicted phases of these elements, in the same method. Most of those were relaxed by a learned potential and then loosely by DFT, which in a few left the potential's cell as it was.", "The cohesive energy is relative to free atoms, and not to free molecules.", "An organic compound can lie far above the hull and still keep, since its bonds change only over high barriers.", "The groups are judged by their atoms' distances, and leave out bonds to metals.", "A label such as C1 counts that element's sites, in the structure's order.", "The formation energy is relative to graphite, H₂ molecules, N₂ molecules and orthorhombic S₈.", "Another structure of this formula may hold other molecules, as an isomer does, and then isn't a form of the same compound."], "caution": "Some of these results are doubtful; see the notes after them.", "structure": {"cell": {"a": 6.734, "b": 7.814, "c": 11.252, "alpha": 68.41, "beta": 75.68, "gamma": 76.62}, "sites": [["C", "2i", 0.1845, 0.2264, 0.2283], ["C", "2i", 0.2042, 0.143, 0.3607], ["C", "2i", 0.2248, 0.105, 0.7442], ["C", "2i", 0.2368, 0.0205, 0.8752], ["C", "2i", 0.2548, 0.9426, 0.205], ["C", "2i", 0.2734, 0.8604, 0.3352], ["C", "2i", 0.3003, 0.8237, 0.7159], ["C", "2i", 0.3135, 0.7377, 0.8493], ["H", "2i", 0.1886, 0.2552, 0.7028], ["H", "2i", 0.2109, 0.1033, 0.9385], ["H", "2i", 0.2768, 0.858, 0.1435], ["H", "2i", 0.3097, 0.7104, 0.3761], ["N", "2i", 0.1275, 0.4959, 0.3172], ["N", "2i", 0.2082, 0.1273, 0.1504], ["N", "2i", 0.2476, 0.9596, 0.4138], ["N", "2i", 0.2551, 0.007, 0.6639], ["N", "2i", 0.2804, 0.8352, 0.9292], ["N", "2i", 0.4039, 0.4726, 0.7525], ["S", "2i", 0.1346, 0.4676, 0.1788], ["S", "2i", 0.1726, 0.3043, 0.4393], ["S", "2i", 0.3563, 0.6655, 0.6318], ["S", "2i", 0.3848, 0.4972, 0.8936]], "relaxed_in": "r²SCAN+rVV10", "before_relaxation": {"source": "a measured one from the Crystallography Open Database", "space_group": "P-1", "cell": {"a": 6.996, "b": 7.886, "c": 11.427, "alpha": 69.91, "beta": 75.37, "gamma": 76.38}, "sites": [["C", "2i", 0.186, 0.2247, 0.2294], ["C", "2i", 0.2023, 0.1446, 0.358], ["C", "2i", 0.2244, 0.1017, 0.747], ["C", "2i", 0.2354, 0.0212, 0.8736], ["C", "2i", 0.254, 0.9455, 0.2038], ["C", "2i", 0.2695, 0.8664, 0.3301], ["C", "2i", 0.3007, 0.8266, 0.715], ["C", "2i", 0.3125, 0.7434, 0.8446], ["H", "2i", 0.191, 0.218, 0.719], ["H", "2i", 0.21, 0.094, 0.926], ["H", "2i", 0.264, 0.878, 0.152], ["H", "2i", 0.293, 0.744, 0.364], ["N", "2i", 0.125, 0.4923, 0.3212], ["N", "2i", 0.2111, 0.127, 0.1509], ["N", "2i", 0.243, 0.9645, 0.4092], ["N", "2i", 0.2562, 0.0062, 0.666], ["N", "2i", 0.279, 0.84, 0.925], ["N", "2i", 0.4004, 0.4805, 0.7459], ["S", "2i", 0.1362, 0.4621, 0.1838], ["S", "2i", 0.1673, 0.304, 0.4388], ["S", "2i", 0.3553, 0.6698, 0.6298], ["S", "2i", 0.3802, 0.5069, 0.8855]]}}, "values": {"formation_energy_eV_per_atom": 0.26, "energy_above_hull_meV_per_atom": 373, "cohesive_energy_eV_per_atom": 4.84, "band_gap_eV": 0.61, "gap_is_direct": false, "least_direct_gap_eV": 0.68, "density_g_per_cm3": 1.97, "volume_Å3_per_atom": 11.98, "magnetic_order": "none", "covalent_groups_of_non_metals_per_formula_unit": {"C4H2N3S2": 1}, "dimensions_of_bonding": 0, "is_polar": false, "nearest_neighbours_Å": {"C–H": 1.08, "C–N": 1.32, "N–S": 1.64}, "neighbours": {"C1, C2, C7 and C8": "1 N at 1.32 to 1.33 Å, 1 C at 1.42 Å (N–C–C 121 to 123°) and 1 S at 1.73 to 1.74 Å", "C3, C4, C5 and C6": "1 H at 1.08 to 1.09 Å, 1 N at 1.33 to 1.34 Å and 1 C at 1.39 Å (N–C–C 122°)", "H1, H2, H3 and H4": "1 C at 1.08 to 1.09 Å", "N1 and N6": "2 S at 1.64 Å (116° apart)", "N2, N3, N4 and N5": "2 C at 1.32 to 1.34 Å (116° apart)", "S1, S2, S3 and S4": "1 N at 1.64 Å and 1 C at 1.73 to 1.74 Å (N–S–C 99°)"}, "lowest_mixture_of_other_formulas": [{"formula": "C", "share_of_atoms": 0.364}, {"formula": "(NH4)2S5", "space_group": "P2_1/c", "share_of_atoms": 0.341, "formation_energy_eV_per_atom": -0.3, "structure_is_from": "the Materials Project"}, {"formula": "N2", "space_group": "P4_2/mnm", "share_of_atoms": 0.227, "formation_energy_eV_per_atom": -0.047, "structure_is_from": "the Materials Project"}, {"formula": "S", "share_of_atoms": 0.068}], "energy_above_that_mixture_meV_per_atom": 373}, "measured": ["Measured at an unlisted temperature: a = 6.996 Å, b = 7.886 Å, c = 11.427 Å, α = 69.91°, β = 75.37° and γ = 76.38° (Brusso et al., Journal of the American Chemical Society, 2004; COD 4112732). The relaxed volume is 6.8% smaller. In the measured cell, the relaxed fractional coordinates put every atom but H within 0.11 Å of its measured place, and every H within 0.29 Å. A measured place of H is often rough, above all where it was found with X-rays, which hardly see H and put it too near the atom that it is bonded to.", "Measured: volume 12.84 Å³/atom (293 K, diffraction).", "Measured: volume 12.43 Å³/atom (95 K, diffraction)."], "notes_on_the_results": {"notes": ["DFT reaches this structure both by itself and after a learned potential has taken the relaxation's first steps. No distortion of lower symmetry was looked for, except any that an order of spins or orbitals brings, so the crystal may be unstable against one.", "With a gap as narrow as this crystal's, r²SCAN+rVV10 can put the wrong valley lowest, as it does in Ge.", "Its volume ends 7% smaller than in the measured structure from which it began. The calculation leaves out thermal and zero-point expansion.", "The strongest bonds, judged by their lengths, form separate C₄H₂N₃S₂ groups, and the shortest contact between those is H–N at 2.46 Å. Between atoms other than H it is N–S at 2.79 Å.", "Another structure of this formula, in space group C2/c, is level with the crystal, and has nearly the same volume.", "The relaxed crystal is itself among the listed phases, and the Materials Project or the COD lists a sample in its space group.", "No moments survive from a start with parallel spins.", "The band gap is indirect, from the zone-boundary point k = (0.5, 0.5, 0.5) to the zone-boundary point k = (0.5, 0, 0). The least direct gap lies at the zone-boundary point k = (0.5, 0, 0). Here k is in the reciprocal axes of the conventional cell.", "In our tests on crystals of molecules, so narrow a gap in r²SCAN+rVV10 was typically 25 to 40% narrower than HSE06's, which may itself be too narrow."]}, "run_times": {"relaxation_and_ground_state": ["The learned potential PET-MAD, first guess at the structure, which DFT may not use (44 atoms): 39 s on 4 vCPUs (AMD EPYC).", "r²SCAN+rVV10 single point, 2 runs (44 atoms, 18 k-points, spin-polarised): 16 to 21 s each on 16 vCPUs (AMD EPYC).", "r²SCAN+rVV10 relaxation, 7 runs (44 atoms): from 12 s (18 k-points, 6 steps) to 2.5 min (40 k-points, spin-polarised, 17 steps) on 16 vCPUs, summing to 7.1 min.", "r²SCAN+rVV10 single point with band energies, 2 runs (44 atoms, 60 k-points): 18 s (bands at 154 k-points) and 25 s (bands at 29 k-points) on 16 vCPUs (AMD EPYC).", "Together these used 2.3 vCPU-hours."]}}